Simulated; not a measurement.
{"series": "Wet etching of ZrF₃–NHZr(OH)₃, with 3 further water molecules", "what_changes": "the etchant", "about": "These values are gathered from the members' own records, and the series may have further members that aren't given here. A pair of members is compared in the methods that have both. The methods disagree on it if two put it in opposite orders, each by more than any stated margin, and it's otherwise too close to tell if one is within that margin. Signs are counted likewise. A percentage is null where the mean size is within the margin. Agreement between methods doesn't show that they're right.", "quantities": [{"quantity": "the free-energy barrier at 25 °C, in kJ/mol, as the largest rise from the separate reactants, their complex or an intermediate", "methods_and_checks": ["Each cluster is a free molecule, whose name gives the bond that breaks after a dash, or as atoms 1 and 2 of its SMILES, and one step's rate isn't a film's etch rate. The functionals' values are def2-TZVPD single points by PySCF 2.15.1, in SMD water unless another continuum is named, on B3LYP-D4's structures, which a learned potential proposed, and with B3LYP-D4's vibrations. Any CCSD(T) is Psi4 1.11's DLPNO, with MP2's correction to the basis limit and ωB97M-V's solvation. The separate reactants are the cluster alone, and the etchant with its waters, each at 1 mol/L but for water, which is pure. Every method's barrier is along the path whose top is the lowest found by ωB97M-V, though it may start from a minimum beside that path, and every method's highest free energy is on that same path, which needn't be the lowest by the other methods. These calculations missed their check against measurements. ωB97M-V's barriers are 13 kJ/mol (17%) off on average for molecules in water, and order 49 of 53 clearly different pairs rightly, but its differences are about as far off as the measured ones are large. Against films' etch rates it's 27 kJ/mol (30%) off for Si, Ge and their compounds, and 44 (54%) too low for metals' oxides. It orders only 24 of 35 clear pairs of films rightly, and wrongly makes nitride faster than silica in dilute HF, and Ge slower than Si in H₂O₂.", "A metal starts with at most four neighbours here, fewer than it has in many solids, and so may react far more easily than its film. Its levels include its uptake of water, which is taken to be fast, so they aren't like for like with a nonmetal's. It can take up only the case's own few waters, which it shares with any second metal, so it may still have too few.", {"for": ["OH⁻", "H₃O⁺ (hydrolysis)"], "about": "Water's own path also runs in such a bath, so a barrier above water's doesn't mean that this etchant slows the step."}, {"for": ["HF with H₃O⁺", "HCl"], "about": "The etchant's parts start together, and the cost of bringing them together from a dilute bath is left out."}], "members": [{"member": "water", "note": "Hydrolysis.", "ωB97M-V": 58.3, "PBE0-D3(BJ)": 52.8, "r²SCAN-D4": 54.1, "LC-ωPBE-D3(BJ)": 61.1, "ωB97M-V in C-PCM": 66.1}, {"member": "OH⁻", "note": "Hydrolysis.", "ωB97M-V": 81.9, "PBE0-D3(BJ)": 67.7, "r²SCAN-D4": 72.8, "LC-ωPBE-D3(BJ)": 84.7, "ωB97M-V in C-PCM": 102.1}, {"member": "H₃O⁺ (hydrolysis)", "note": "Hydrolysis.", "ωB97M-V": 62.5, "PBE0-D3(BJ)": 60.2, "r²SCAN-D4": 60.1, "LC-ωPBE-D3(BJ)": 67.8, "ωB97M-V in C-PCM": 76.3}, {"member": "HF", "note": "Binding first.", "ωB97M-V": 60.8, "PBE0-D3(BJ)": 55.3, "r²SCAN-D4": 56.7, "LC-ωPBE-D3(BJ)": 64.2, "ωB97M-V in C-PCM": 69.4}, {"member": "F⁻", "note": "Binding first.", "ωB97M-V": 76.6, "PBE0-D3(BJ)": 70.6, "r²SCAN-D4": 70.5, "LC-ωPBE-D3(BJ)": 81.7, "ωB97M-V in C-PCM": 89.1}, {"member": "HF₂⁻", "note": "Binding first.", "ωB97M-V": 60.7, "PBE0-D3(BJ)": 63.2, "r²SCAN-D4": 58.0, "LC-ωPBE-D3(BJ)": 65.2, "ωB97M-V in C-PCM": 58.3}, {"member": "HF with H₃O⁺", "note": "Binding first. Its zero leaves out the coming together of HF and H₃O⁺ from a dilute bath, whose free energy is +21 kJ/mol by ωB97M-V at 1 mol/L, from three waters round each.", "ωB97M-V": 46.4, "PBE0-D3(BJ)": 53.6, "r²SCAN-D4": 46.2, "LC-ωPBE-D3(BJ)": 53.9, "ωB97M-V in C-PCM": 38.2}, {"member": "HCl", "note": "Binding first. Its zero leaves out the coming together of Cl⁻ and H₃O⁺ from a dilute bath, whose free energy is +22 kJ/mol by ωB97M-V at 1 mol/L, from three waters round each.", "ωB97M-V": 63.2, "PBE0-D3(BJ)": 58.0, "r²SCAN-D4": 59.6, "LC-ωPBE-D3(BJ)": 66.6, "ωB97M-V in C-PCM": 75.3}, {"member": "H₂O₂, keeping its O–O bond", "note": "Binding first.", "ωB97M-V": 68.2, "PBE0-D3(BJ)": 58.0, "r²SCAN-D4": 57.8, "LC-ωPBE-D3(BJ)": 68.6, "ωB97M-V in C-PCM": 75.5}], "agreement": {"margin": 4.0, "all methods": {"on_each_member's_sign": {"agree": 9, "disagree": 0}, "on_each_pair's_order": {"agree": 20, "disagree": 4, "too_close_to_tell": 12}}, "PBE0-D3(BJ) against ωB97M-V": {"on_each_member's_sign": {"agree": 9, "disagree": 0}, "on_each_pair's_order": {"agree": 21, "disagree": 1, "too_close_to_tell": 14}, "mean_difference": -4.36, "mean_absolute_difference_as_percent_of_the_mean_size": 10.1, "mean_absolute_difference_in_changes_between_members_as_percent_of_their_mean_size": 61.3}, "r²SCAN-D4 against ωB97M-V": {"on_each_member's_sign": {"agree": 9, "disagree": 0}, "on_each_pair's_order": {"agree": 22, "disagree": 0, "too_close_to_tell": 14}, "mean_difference": -4.76, "mean_absolute_difference_as_percent_of_the_mean_size": 7.4, "mean_absolute_difference_in_changes_between_members_as_percent_of_their_mean_size": 31.9}, "LC-ωPBE-D3(BJ) against ωB97M-V": {"on_each_member's_sign": {"agree": 9, "disagree": 0}, "on_each_pair's_order": {"agree": 24, "disagree": 0, "too_close_to_tell": 12}, "mean_difference": 3.91, "mean_absolute_difference_as_percent_of_the_mean_size": 6.1, "mean_absolute_difference_in_changes_between_members_as_percent_of_their_mean_size": 19.4}, "ωB97M-V in C-PCM against ωB97M-V": {"on_each_member's_sign": {"agree": 9, "disagree": 0}, "on_each_pair's_order": {"agree": 26, "disagree": 0, "too_close_to_tell": 10}, "mean_difference": 7.97, "mean_absolute_difference_as_percent_of_the_mean_size": 16.1, "mean_absolute_difference_in_changes_between_members_as_percent_of_their_mean_size": 82.5}}}, {"quantity": "the path's highest free energy above the separate reactants at 25 °C, in kJ/mol", "methods_and_checks": ["Each cluster is a free molecule, whose name gives the bond that breaks after a dash, or as atoms 1 and 2 of its SMILES, and one step's rate isn't a film's etch rate. The functionals' values are def2-TZVPD single points by PySCF 2.15.1, in SMD water unless another continuum is named, on B3LYP-D4's structures, which a learned potential proposed, and with B3LYP-D4's vibrations. Any CCSD(T) is Psi4 1.11's DLPNO, with MP2's correction to the basis limit and ωB97M-V's solvation. The separate reactants are the cluster alone, and the etchant with its waters, each at 1 mol/L but for water, which is pure. Every method's barrier is along the path whose top is the lowest found by ωB97M-V, though it may start from a minimum beside that path, and every method's highest free energy is on that same path, which needn't be the lowest by the other methods. These calculations missed their check against measurements. ωB97M-V's barriers are 13 kJ/mol (17%) off on average for molecules in water, and order 49 of 53 clearly different pairs rightly, but its differences are about as far off as the measured ones are large. Against films' etch rates it's 27 kJ/mol (30%) off for Si, Ge and their compounds, and 44 (54%) too low for metals' oxides. It orders only 24 of 35 clear pairs of films rightly, and wrongly makes nitride faster than silica in dilute HF, and Ge slower than Si in H₂O₂.", "A metal starts with at most four neighbours here, fewer than it has in many solids, and so may react far more easily than its film. Its levels include its uptake of water, which is taken to be fast, so they aren't like for like with a nonmetal's. It can take up only the case's own few waters, which it shares with any second metal, so it may still have too few.", {"for": ["OH⁻", "H₃O⁺ (hydrolysis)"], "about": "Water's own path also runs in such a bath, so a barrier above water's doesn't mean that this etchant slows the step."}, {"for": ["HF with H₃O⁺", "HCl"], "about": "The etchant's parts start together, and the cost of bringing them together from a dilute bath is left out."}], "members": [{"member": "water", "ωB97M-V": -118.4, "PBE0-D3(BJ)": -94.2, "r²SCAN-D4": -115.1, "LC-ωPBE-D3(BJ)": -116.7, "ωB97M-V in C-PCM": -156.3}, {"member": "OH⁻", "ωB97M-V": -147.9, "PBE0-D3(BJ)": -126.8, "r²SCAN-D4": -143.4, "LC-ωPBE-D3(BJ)": -141.3, "ωB97M-V in C-PCM": -193.8}, {"member": "H₃O⁺ (hydrolysis)", "ωB97M-V": -127.5, "PBE0-D3(BJ)": -98.8, "r²SCAN-D4": -117.8, "LC-ωPBE-D3(BJ)": -121.8, "ωB97M-V in C-PCM": -156.2}, {"member": "HF", "ωB97M-V": -134.8, "PBE0-D3(BJ)": -106.2, "r²SCAN-D4": -126.9, "LC-ωPBE-D3(BJ)": -135.4, "ωB97M-V in C-PCM": -161.1}, {"member": "F⁻", "ωB97M-V": -129.0, "PBE0-D3(BJ)": -102.8, "r²SCAN-D4": -126.4, "LC-ωPBE-D3(BJ)": -121.0, "ωB97M-V in C-PCM": -177.6}, {"member": "HF₂⁻", "ωB97M-V": -115.8, "PBE0-D3(BJ)": -94.6, "r²SCAN-D4": -118.4, "LC-ωPBE-D3(BJ)": -116.9, "ωB97M-V in C-PCM": -157.5}, {"member": "HF with H₃O⁺", "ωB97M-V": -178.5, "PBE0-D3(BJ)": -139.4, "r²SCAN-D4": -162.7, "LC-ωPBE-D3(BJ)": -174.4, "ωB97M-V in C-PCM": -208.6}, {"member": "HCl", "ωB97M-V": -141.4, "PBE0-D3(BJ)": -111.0, "r²SCAN-D4": -127.7, "LC-ωPBE-D3(BJ)": -136.5, "ωB97M-V in C-PCM": -176.2}, {"member": "H₂O₂, keeping its O–O bond", "ωB97M-V": -126.0, "PBE0-D3(BJ)": -104.3, "r²SCAN-D4": -135.3, "LC-ωPBE-D3(BJ)": -121.1, "ωB97M-V in C-PCM": -162.9}], "agreement": {"margin": 4.0, "all methods": {"on_each_member's_sign": {"agree": 9, "disagree": 0}, "on_each_pair's_order": {"agree": 24, "disagree": 4, "too_close_to_tell": 8}}, "PBE0-D3(BJ) against ωB97M-V": {"on_each_member's_sign": {"agree": 9, "disagree": 0}, "on_each_pair's_order": {"agree": 30, "disagree": 0, "too_close_to_tell": 6}, "mean_difference": 26.8, "mean_absolute_difference_as_percent_of_the_mean_size": 19.8, "mean_absolute_difference_in_changes_between_members_as_percent_of_their_mean_size": 31.3}, "r²SCAN-D4 against ωB97M-V": {"on_each_member's_sign": {"agree": 9, "disagree": 0}, "on_each_pair's_order": {"agree": 25, "disagree": 2, "too_close_to_tell": 9}, "mean_difference": 5.07, "mean_absolute_difference_as_percent_of_the_mean_size": 5.7, "mean_absolute_difference_in_changes_between_members_as_percent_of_their_mean_size": 44.5}, "LC-ωPBE-D3(BJ) against ωB97M-V": {"on_each_member's_sign": {"agree": 9, "disagree": 0}, "on_each_pair's_order": {"agree": 31, "disagree": 0, "too_close_to_tell": 5}, "mean_difference": 3.8, "mean_absolute_difference_as_percent_of_the_mean_size": 3.1, "mean_absolute_difference_in_changes_between_members_as_percent_of_their_mean_size": 17.7}, "ωB97M-V in C-PCM against ωB97M-V": {"on_each_member's_sign": {"agree": 9, "disagree": 0}, "on_each_pair's_order": {"agree": 26, "disagree": 1, "too_close_to_tell": 9}, "mean_difference": -36.8, "mean_absolute_difference_as_percent_of_the_mean_size": 27.1, "mean_absolute_difference_in_changes_between_members_as_percent_of_their_mean_size": 44.3}}}, {"quantity": "the free energy of the whole reaction with the neutral reagent, between separate molecules with no explicit water at 25 °C, in kJ/mol", "methods_and_checks": ["Each cluster is a free molecule, whose name gives the bond that breaks after a dash, or as atoms 1 and 2 of its SMILES, and one step's rate isn't a film's etch rate. The functionals' values are def2-TZVPD single points by PySCF 2.15.1, in SMD water unless another continuum is named, on B3LYP-D4's structures, which a learned potential proposed, and with B3LYP-D4's vibrations. Any CCSD(T) is Psi4 1.11's DLPNO, with MP2's correction to the basis limit and ωB97M-V's solvation. The separate reactants are the cluster alone, and the etchant with its waters, each at 1 mol/L but for water, which is pure.", "Against eight measured equilibria, ωB97M-V's net reactions are 28 kJ/mol (109%) too favourable for the four in which HF replaces a borate's OH, and 6 (47%) off on average for the rest.", {"for": ["HF"], "about": "Against the NBS tables (Wagman et al., J. Phys. Chem. Ref. Data 11, Suppl. 2, 1982), ωB97M-V in SMD hydrates a lone HF 14 kJ/mol (43%) too weakly, and a water 4 kJ/mol (16%) too strongly, which by itself makes the side with HF too high."}], "members": [{"member": "water", "note": "The form of [NH2][Zr]([OH])([OH])[OH] that is used has NH₃(Zr) and O(Zr) in place of the named form's NH₂(Zr) and OH(Zr), since none was found that is clearly lower by ωB97M-V.", "ωB97M-V": -63.1, "PBE0-D3(BJ)": -61.6, "r²SCAN-D4": -67.0, "LC-ωPBE-D3(BJ)": -67.5, "CCSD(T)": -77.4, "ωB97M-V in C-PCM": -47.9}, {"member": "HF", "note": "The form of [NH2][Zr]([OH])([OH])[OH] that is used has NH₃(Zr) and O(Zr) in place of the named form's NH₂(Zr) and OH(Zr), since none was found that is clearly lower by ωB97M-V.", "ωB97M-V": -104.8, "PBE0-D3(BJ)": -102.2, "r²SCAN-D4": -111.2, "LC-ωPBE-D3(BJ)": -112.2, "CCSD(T)": -118.6, "ωB97M-V in C-PCM": -80.8}, {"member": "HCl", "note": "The form of [NH2][Zr]([OH])([OH])[OH] that is used has NH₃(Zr) and O(Zr) in place of the named form's NH₂(Zr) and OH(Zr), since none was found that is clearly lower by ωB97M-V.", "ωB97M-V": -75.7, "PBE0-D3(BJ)": -79.0, "r²SCAN-D4": -83.2, "LC-ωPBE-D3(BJ)": -78.0, "CCSD(T)": -94.5, "ωB97M-V in C-PCM": -58.2}, {"member": "H₂O₂, keeping its O–O bond", "note": "The form of [NH2][Zr]([OH])([OH])[OH] that is used has NH₃(Zr) and O(Zr) in place of the named form's NH₂(Zr) and OH(Zr), since none was found that is clearly lower by ωB97M-V.", "ωB97M-V": -64.5, "PBE0-D3(BJ)": -61.2, "r²SCAN-D4": -74.8, "LC-ωPBE-D3(BJ)": -65.0, "CCSD(T)": -85.6, "ωB97M-V in C-PCM": -50.0}], "agreement": {"margin": 4.0, "all methods": {"on_each_member's_sign": {"agree": 4, "disagree": 0}, "on_each_pair's_order": {"agree": 5, "disagree": 0, "too_close_to_tell": 1}}, "PBE0-D3(BJ) against ωB97M-V": {"on_each_member's_sign": {"agree": 4, "disagree": 0}, "on_each_pair's_order": {"agree": 5, "disagree": 0, "too_close_to_tell": 1}, "mean_difference": 1.02, "mean_absolute_difference_as_percent_of_the_mean_size": 3.5, "mean_absolute_difference_in_changes_between_members_as_percent_of_their_mean_size": 15.3}, "r²SCAN-D4 against ωB97M-V": {"on_each_member's_sign": {"agree": 4, "disagree": 0}, "on_each_pair's_order": {"agree": 5, "disagree": 0, "too_close_to_tell": 1}, "mean_difference": -7.03, "mean_absolute_difference_as_percent_of_the_mean_size": 9.1, "mean_absolute_difference_in_changes_between_members_as_percent_of_their_mean_size": 14.9}, "LC-ωPBE-D3(BJ) against ωB97M-V": {"on_each_member's_sign": {"agree": 4, "disagree": 0}, "on_each_pair's_order": {"agree": 5, "disagree": 0, "too_close_to_tell": 1}, "mean_difference": -3.65, "mean_absolute_difference_as_percent_of_the_mean_size": 4.7, "mean_absolute_difference_in_changes_between_members_as_percent_of_their_mean_size": 16.7}, "CCSD(T) against ωB97M-V": {"on_each_member's_sign": {"agree": 4, "disagree": 0}, "on_each_pair's_order": {"agree": 5, "disagree": 0, "too_close_to_tell": 1}, "mean_difference": -17.0, "mean_absolute_difference_as_percent_of_the_mean_size": 22.1, "mean_absolute_difference_in_changes_between_members_as_percent_of_their_mean_size": 19.4}, "ωB97M-V in C-PCM against ωB97M-V": {"on_each_member's_sign": {"agree": 4, "disagree": 0}, "on_each_pair's_order": {"agree": 5, "disagree": 0, "too_close_to_tell": 1}, "mean_difference": 17.8, "mean_absolute_difference_as_percent_of_the_mean_size": 23.1, "mean_absolute_difference_in_changes_between_members_as_percent_of_their_mean_size": 22.6}}}]}